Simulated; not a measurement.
{"formula": "C3H11IN2", "space_group": "P2_1/c", "property": "spin–orbit splittings at the band edges", "method": {"name": "r²SCAN with spin–orbit coupling", "program": "dft", "known_error": "In our tests on 11 semiconductors with no atom heavier than tellurium, r²SCAN's split-off energies were typically 5% under the measured ones (in Carrier and Wei, arXiv:cond-mat/0403409), while its gaps are usually too narrow, and its spin splittings have had only one test against measurement (Sakano et al., arXiv:1205.3005)."}, "notes": ["The bands, and so the gap, were made self-consistent with spin–orbit coupling, with no atom moved.", "The crystal has an inversion, which with time reversal keeps every level twofold, so no band's spins are split.", "Coordinates of k are in the reciprocal axes of the conventional cell.", "The remaining notes are on the crystal's structure and ground state.", "In a crystal of molecules, the gap in r²SCAN+rVV10 was typically 35 to 45% narrower than by G₀W₀ in our tests.", "With spin–orbit coupling a gap in r²SCAN+rVV10 is usually too narrow, so it needn't be nearer the real one than the gap without."], "values": {"r²SCAN_gap_without_the_coupling_eV": 5.0, "r²SCAN_gap_with_the_coupling_eV": 4.79, "valence_top_at": "Γ", "conduction_bottom_at": "zone-boundary point k = (0, 0.5, 0.5)", "valence_spin_splitting_meV": 0, "valence_spin_splitting_coefficient_α_eV_Å": 0, "conduction_spin_splitting_meV": 0, "conduction_spin_splitting_coefficient_α_eV_Å": 0}, "structure": {"cell": {"a": 4.805, "b": 10.116, "c": 14.264, "beta": 104.49}, "sites": [["C", "4e", 0.0075, 0.1768, 0.1527], ["C", "4e", 0.1681, 0.2012, 0.6339], ["C", "4e", 0.1679, 0.0518, 0.1393], ["H", "4e", 0.02, 0.6796, 0.2733], ["H", "4e", 0.0268, 0.5704, 0.7861], ["H", "4e", 0.1064, -0.003, 0.6265], ["H", "4e", 0.1176, 0.6485, 0.6489], ["H", "4e", 0.1846, 0.0695, 0.8747], ["H", "4e", 0.1952, 0.5824, 0.9087], ["H", "4e", 0.1894, 0.0467, 0.0644], ["H", "4e", 0.2064, 0.6758, 0.3977], ["H", "4e", 0.2076, 0.2033, 0.5618], ["H", "4e", 0.3737, 0.1926, 0.688], ["H", "4e", 0.3853, 0.0551, 0.1871], ["N", "4e", 0, 0.5803, 0.8586], ["N", "4e", 0.0222, 0.5645, 0.6659], ["I", "4e", 0.4599, 0.6747, 0.0943]], "relaxed_in": "r²SCAN+rVV10", "starting_structure": "a measured one from the Crystallography Open Database"}, "ground_state": {"method": "r²SCAN+rVV10", "program": "dft", "energy_above_hull_meV_per_atom": 58, "magnetic_order": "none"}, "notes_on_the_results": {"notes": ["Without the coupling, neither edge is a threefold level that lies clear of the other bands, so no split-off energy is given.", "The remaining notes are on the crystal's structure and ground state.", "Its volume ends 6% smaller than in the measured structure from which it began. The calculation leaves out thermal and zero-point expansion."]}, "run_times": {"this_property": ["r²SCAN single point, 2 runs (68 atoms): 8 s (16 k-points) and 9 s (56 k-points) on 16 vCPUs (AMD EPYC).", "r²SCAN single point with band energies, 3 runs (68 atoms, 16 k-points): from 15 s (bands at 55 k-points) to 37 s (bands at 36 k-points) on 16 vCPUs, summing to 68 s.", "r²SCAN+SOC single point with band energies (68 atoms, 16 k-points, with a search for the band edges over many further k-points): 41 s on 16 vCPUs (Intel Xeon).", "Together these used 34 vCPU-minutes."]}}